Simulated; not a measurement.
{"fragment": "CNH2", "formula": "CH2N", "face": "Ni(111)", "about": "Part of a network of reactions for the thermal atomic layer deposition of Ni on itself. The slab was cut from the crystal at rev-vdW-DF2's lattice (a = 3.497 Å), and is 6.1 Å thick, with its lowest 50% of atoms held. It's a magnet in rev-vdW-DF2, with up to 0.7 μB on an atom, and the learned potentials that proposed its structures take no spin. In rev-vdW-DF2's tests of this slab with Cl, CO and an adatom, a finer k-mesh than the energies' moved an energy of adsorption by up to 0.01 eV (0.8%), a wider cell (where the site was the same) by 0.007 eV (0.4%), and more held layers by 0.01 eV (0.6%), where the percentages are of those energies' mean size. r²SCAN+rVV10 makes the clean slab a stronger magnet than rev-vdW-DF2 does (0.81 μB an atom against 0.65), and can stand apart on it: counted from CH₄ and H₂, it puts a C atom 0.48 eV higher, against at most 0.13 on the pure metals without spin.", "method": "Plane-wave PAW DFT. rev-vdW-DF2 made the structures and vibrations, from starts that learned potentials proposed, and r²SCAN+rVV10, optB88-vdW and RPBE are single points on those structures. optB88-vdW is close kin to rev-vdW-DF2, so their agreement shows little, and RPBE has no dispersion, so it binds large fragments too weakly. A star marks what is adsorbed. Each fragment is alone in its cell on a clean face, where a film that grows is crowded and rough. Energies are electronic, with no zero-point energy unless they say so. The slab is Ni64, with its lowest 32 atoms held, in a cell of 0.85 nm² by 22.5 Å, with a dipole correction. Its k-mesh is 2×2 shifted for structures and 3×3 shifted for energies, which are extrapolated from a Gaussian smearing of 0.2 eV. Each energy had a search for lower electronic states. rev-vdW-DF2's also tested for a magnet, and the other methods have spin only where it found one. Free molecules and solids were relaxed in rev-vdW-DF2 too, in cells and meshes of their own, and each method has one cutoff for them and the slab. Atoms count as bonded within 1.22 times the sum of their covalent radii plus 0.1 Å, and hollows of different stacking aren't told apart. Wavenumbers are with the slab held still, so by the reduced mass the stretch of a bond to one of its atoms is too low, by up to about half where that atom is much the lighter.", "search": "The learned potential PET-MAD relaxed 40 starts, which were made by docking it at random sites. It then tried 16 changes to the lowest. Another learned potential relaxed 96 more starts. DFT relaxed 2 of the proposed structures.", "known_errors": ["Against 9 binding energies of H, O and small molecules on Ru, Rh and Ir, derived from measurements, the mean absolute error was 0.33 eV (29% of the mean size) in rev-vdW-DF2, 0.49 (43%) in r²SCAN+rVV10, 0.33 (29%) in optB88-vdW and 0.29 (25%) in RPBE. In rev-vdW-DF2, all of them were too strong. RPBE's error is mostly that of NH₃ and two alkanes, which it binds too weakly or not at all. In rev-vdW-DF2, 7 differences between them of over 0.2 eV (0.61 on average) were 25% off, and 100% had the right sign. So rev-vdW-DF2 missed our pass mark (0.2 eV and 25%, with differences under 50% off and 85% right in sign). Trends between faces are barely tested. No measured case had a halogen, a precursor or a large ligand, or was on Mo or a compound.", "A random 75 early fragments were searched again, about three times as hard and from another seed. In rev-vdW-DF2 that found a state over 0.1 eV lower (3% of a mean formation energy) in 6 of them, by at most 0.8 eV. The larger ones among them had had about 50 to 65 starts on PET-MAD, where later ones have 112."], "formation_energy_eV": {"reaction": "CH4(g) + NH3(g) → CNH2* + 2.5 H2(g)", "rev-vdW-DF2": 0.91, "r²SCAN+rVV10": 1.24, "optB88-vdW": 0.94, "RPBE": 1.65, "range": "0.74 eV, 62% of their mean size (0.33 eV without RPBE)", "signs": "agree"}, "in_rev-vdW-DF2": {"bonded": "C to 3 Ni", "bonds_to_the_slab_Å": {"C1–Ni(s)": [1.85, 1.85, 1.91]}, "own_bonds_Å": {"C1–N2": 1.34, "N2–H3": 1.02, "N2–H4": 1.02}, "bader_charge_e": -0.18, "bader_charges_e": {"C1": 0.13, "N2": -1.13, "H3": 0.41, "H4": 0.41}, "work_function_eV": {"clean": 5.33, "with_it": 4.28}, "d_band_centre_of_the_bonded_atoms_when_clean_eV": -1.46, "moment_of_the_cell_μB": {"clean": 41.45, "with_it": 39.77}, "largest_move_of_a_slab_atom_Å": 0.09, "wavenumbers_cm-1": "99 132 156 257 363 406 451 1048 1328 1550 3408 3525", "structure_Å": "C1 0.00 0.00 1.27; N2 -0.05 0.03 2.61; H3 0.36 0.80 3.13; H4 -0.52 -0.71 3.14; Ni(s) -0.08 -1.41 0.08; Ni(s) -1.29 0.75 0.08; Ni(s) 1.18 0.77 0.08"}, "run_times": ["a search for a fragment's poses with the learned potential PET-MAD (68 atoms): 135 s on 16 vCPUs (Intel Xeon).", "relaxations with a learned potential, and not DFT (68 atoms): 16 s on one shared H100.", "rev-vdW-DF2 relaxation of a slab, 3 runs (64 to 68 atoms): 78 to 147 s each on 16 vCPUs (AMD EPYC).", "rev-vdW-DF2 single point on a slab, with a search for lower electronic states, 3 runs (64 to 68 atoms): 145 to 193 s each on 16 vCPUs (AMD EPYC, Intel Xeon).", "r²SCAN+rVV10 single point on a slab, with a search for lower electronic states, 2 runs (64 to 68 atoms): 550 to 619 s each on 16 vCPUs (Intel Xeon).", "optB88-vdW single point on a slab, with a search for lower electronic states, 2 runs (64 to 68 atoms): 158 to 430 s each on 16 vCPUs (AMD EPYC, Intel Xeon).", "RPBE single point on a slab, with a search for lower electronic states, 2 runs (64 to 68 atoms): 316 to 423 s each on 16 vCPUs (Intel Xeon).", "rev-vdW-DF2 force constants of an adsorbate by finite differences in the DFT code (68 atoms): 859 s on 16 vCPUs (Intel Xeon)."]}